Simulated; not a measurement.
{"series": "Guests making the same hops into vacancies of amorphous W₂N, in which only the guest changes", "guest": "Mg", "host": "amorphous W₂N", "what": "One Mg atom on a site of W, hopping into a vacancy of that site's element beside it. A real glass needn't diffuse by vacancies, which can close up, above all when it's warm.", "method": "Plane-wave PAW DFT in our DFT code, in neutral cells at the host's own lattice, with a Gaussian smearing of 0.1 eV and no vibrational terms. r²SCAN relaxed the atoms to about 0.025 eV/Å, and ran climbing-image elastic bands to 0.06, at the one k-point (¼, ¼, ¼) and without the program's default test that a top has only one unstable direction. Its energies are single points with a search for lower electronic states, on a shifted 2×2×2 mesh, with a smooth cutoff centred on 510 eV, and are extrapolated to no smearing. PBEsol and RPBE have the same structures, scaled to the host's volume in that functional, with no relaxation or search of their own, so a very low barrier can come out negative. They start from r²SCAN's state, or for a foreign guest from V to Ni afresh, with a moment on it.", "search": "The learned potential PET-MAD-S 1.6 tried 24 random vacancies, each with up to three of its nearest like atoms. 23 stayed open at both ends of a hop with a barrier, and each took its easiest such hop. r²SCAN ran 12 of them for the host's own atom, and these are among those that it confirmed. So they aren't a fair sample of all its sites, and probably favour that atom over a guest. A guest starts from that atom's band. The potential also relaxed three bowed paths for it, and r²SCAN ran the lowest that went another way, if that was about as low. Other neighbours' hops, and the vacancy's way back round the guest, weren't tried.", "definitions": "The substitution energy is that of exchanging a host atom for the guest, with both elements as reservoirs. It and the binding count from any lower state to which the host relaxed once its atom was put back (host_settled_by_eV). A vacancy's formation energy is against its own element too. The binding is positive where the guest makes the vacancy cheaper to form. The barrier is the path's top over its start. The activation over the host's own atom is the guest's barrier, less that atom's on the same hop and less the binding. An element's reference is its crystal, relaxed in each functional: hexagonal close-packed Mg; body-centred cubic W. A rate is (kT/h) exp(−barrier/kT), with that prefactor assumed, for a guest that is already at the start. It ignores the hop back, and so is no rate of diffusion. Neighbours lie within 0.45 Å of the sum of the two covalent radii. Charges and volumes are Bader's, and are null where the program warned of unstable basins at or beside the guest, and for Be, whose charges proved erratic. Moments are Hirshfeld's, and in a host that is otherwise no magnet a small one on the cell alone may be an artefact. atoms_near lists those within 3.6 Å of the guest, by their x, y and z from it in Å. band is at the one k-point, and gives each image's distance of the guest from its start in Å, and its energy in eV. Of the other bands, an unfinished one was usually stopped as too high, so its top is no saddle, and one to no well ends under 0.05 eV below its top. band's_warnings are the program's own codes. estimated_change_at_a_relaxed_volume_eV comes from the pressures and the bulk modulus, and isn't included in any value.", "lab_check": "This sort of host hasn't been checked. In metallic glasses, changes between guests in the main method's mean activation over the host's own atom missed those in measured activation energies of diffusion by 105% of their size.", "known_errors": "Sites differ, and one guest's barriers in one host scatter by a median 60% of their mean. A missed path leaves a barrier too high. Twice as many bowed paths from another seed moved 48 barriers by a mean of 0.000 eV (0.0% of their mean size). Going from the one k-point to the mesh moved 1309 barriers of voids and vacancies by a mean of 0.05 eV (5% of their mean size), and a 3×3×3 mesh then moved 16 voids' barriers by a mean of 0.02 eV (1% of their mean size). VASP's r²SCAN, on the same structures, differed from 23 barriers by a mean of 0.005 eV (0.5% of their mean size). The test of a top's order left 13 voids' barriers unchanged, 12 of them in metallic glasses. Three more, in trial cells of nitrides, gave no comparison, as the repeat found a lower start. No larger cell was tried.", "the_host": {"cells": "3 periodic cells with no surface, chosen from four or five for a low energy and no strong Bragg peak, though so small a cell can be partly ordered or demixed. Learned potentials quenched them from the melt (PET-MAD-S 1.6 at about 300 K/ps), with springs to keep hot anions from pairing. The learned PET-MAD-S 1.6 annealed each briefly and kept whichever of 520 or more local disturbances, swaps of unlike atoms among them, lowered it, and r²SCAN relaxed it to about zero stress. Such a glass can still settle further, and a deposited film can be more porous, less pure or crystalline.", "atoms_in_a_cell": {"N": 36, "W": 72}, "in_r²SCAN_without_spin": {"density_g_cm3": 16.05, "one_cell's_rough_bulk_modulus_GPa": 280, "states_at_the_Fermi_level_per_eV_and_atom": 0.44, "mean_Bader_charges_e": {"N": -1.51, "W": 0.76}}}, "over_the_hops": {"on_W_sites": {"substitution_energy_eV": {"count": 4, "mean": {"r²SCAN": 0.5, "PBEsol": 0.6, "RPBE": 0.53}, "r²SCAN's_range": [-0.16, 0.91], "r²SCAN's_standard_error": 0.23, "methods'_agreement_beyond_0.05_eV": {"on_each_member's_sign": {"agree": 3, "disagree": 0, "too_close_to_tell": 1}, "on_each_pair's_order": {"agree": 5, "disagree": 0, "too_close_to_tell": 1}}}, "binding_to_the_vacancy_eV": {"count": 2, "mean": {"r²SCAN": 0.13, "PBEsol": 0.08, "RPBE": 0.14}, "r²SCAN's_range": [0.01, 0.25], "r²SCAN's_standard_error": 0.12, "methods'_agreement_beyond_0.05_eV": {"on_each_member's_sign": {"agree": 1, "disagree": 0, "too_close_to_tell": 1}, "on_each_pair's_order": {"agree": 1, "disagree": 0}}}, "barrier_eV": {"count": 2, "mean": {"r²SCAN": 0.66, "PBEsol": 0.64, "RPBE": 0.65}, "r²SCAN's_range": [0.44, 0.89], "r²SCAN's_standard_error": 0.22, "methods'_agreement_beyond_0.05_eV": {"on_each_member's_sign": {"agree": 2, "disagree": 0}, "on_each_pair's_order": {"agree": 1, "disagree": 0}}}, "activation_over_the_host's_own_atom_eV": {"count": 2, "mean": {"r²SCAN": -1.73, "PBEsol": -1.65, "RPBE": -1.63}, "r²SCAN's_range": [-1.86, -1.59], "r²SCAN's_standard_error": 0.14, "methods'_agreement_beyond_0.05_eV": {"on_each_member's_sign": {"agree": 2, "disagree": 0}, "on_each_pair's_order": {"agree": 1, "disagree": 0}}}}}, "hops": [{"hop": 1, "cell": 1, "between_sites_of": "W", "no_barrier": "The guest hardly rests at its start, as its path rises by under 0.05 eV, on the band or in the single points.", "no_binding": "The pair falls from its start with hardly any barrier, so that is no resting place.", "substitution_energy_eV": {"r²SCAN": 0.69, "PBEsol": 0.75, "RPBE": 0.66}, "barrier_of_the_host's_own_atom_eV": {"r²SCAN": 1.27, "PBEsol": 1.15, "RPBE": 1.23}, "vacancy's_formation_energy_with_no_guest_eV": {"r²SCAN": 0.19, "PBEsol": 0.34, "RPBE": 0.08}, "in_r²SCAN": {"with_no_vacancy": {"distance_from_the_site_Å": 0.3, "neighbours": {"N": {"count": 2, "shortest_Å": 2.25, "mean_Å": 2.34}, "W": {"count": 12, "shortest_Å": 2.64, "mean_Å": 2.95}}, "charge_e": 1.59, "volume_Å³": 4.8, "moment_μB": 0.0}, "at_the_start": {"neighbours": {"N": {"count": 2, "shortest_Å": 2.23, "mean_Å": 2.28}, "W": {"count": 10, "shortest_Å": 2.69, "mean_Å": 2.99}}, "charge_e": 1.6, "volume_Å³": 5.5, "moment_μB": 0.0}}}, {"hop": 2, "cell": 1, "between_sites_of": "W", "barrier_eV": {"r²SCAN": 0.44, "PBEsol": 0.36, "RPBE": 0.38}, "end_over_start_eV": {"r²SCAN": 0.19, "PBEsol": 0.07, "RPBE": 0.17}, "substitution_energy_eV": {"r²SCAN": 0.91, "PBEsol": 0.98, "RPBE": 0.92}, "binding_to_the_vacancy_eV": {"r²SCAN": 0.25, "PBEsol": 0.23, "RPBE": 0.25}, "activation_over_the_host's_own_atom_eV": {"r²SCAN": -1.59, "PBEsol": -1.48, "RPBE": -1.49}, "barrier_of_the_host's_own_atom_eV": {"r²SCAN": 1.78, "PBEsol": 1.6, "RPBE": 1.62}, "vacancy's_formation_energy_with_no_guest_eV": {"r²SCAN": 1.09, "PBEsol": 1.42, "RPBE": 1.06}, "log10_of_the_hop's_rate_per_s": {"100 °C": {"r²SCAN": 7.0, "PBEsol": 8.0, "RPBE": 7.8, "spread": 1.0}, "400 °C": {"r²SCAN": 9.9, "PBEsol": 10.5, "RPBE": 10.3, "spread": 0.6}}, "in_r²SCAN": {"with_no_vacancy": {"distance_from_the_site_Å": 0.1, "neighbours": {"W": {"count": 12, "shortest_Å": 2.62, "mean_Å": 2.91}}, "charge_e": 1.57, "volume_Å³": 4.9, "moment_μB": 0.0}, "at_the_start": {"neighbours": {"W": {"count": 11, "shortest_Å": 2.6, "mean_Å": 2.97}}, "charge_e": 1.56, "volume_Å³": 5.6, "moment_μB": 0.0, "atoms_near": "W -1.52 1.55 1.43; W 2.22 -1.15 -0.99; W 1.03 1.22 -2.29; W -1.92 -1.49 1.41; W 0.97 -2.27 1.55; W -0.10 -2.85 -0.82; W -0.52 -0.85 -2.88; W -0.20 -0.26 3.12; W 0.39 3.13 -0.11; W 2.63 0.31 1.76; N 2.18 2.44 -0.87; W 0.89 2.24 2.38; W -2.75 -1.95 -1.14"}, "at_the_top": {"neighbours": {"W": {"count": 11, "shortest_Å": 2.58, "mean_Å": 3.05}}, "charge_e": 1.56, "volume_Å³": 5.8, "moment_μB": 0.0, "atoms_near": "W -0.36 1.18 2.26; W 0.55 -1.23 -2.26; W 2.13 0.85 -1.47; W -0.83 -1.78 2.14; W -1.74 -2.36 -0.39; N -1.45 2.33 -1.31; N -3.03 -0.19 -0.63; W -2.81 0.30 1.36; W 1.45 2.75 0.69; W 0.92 -3.15 -0.06; W -2.24 -0.69 -2.35; W -1.57 2.94 0.62; W 3.12 -1.42 -0.20; W -1.04 1.42 -3.12"}, "moving_most_across_the_top": "the guest", "at_the_end": {"neighbours": {"N": {"count": 2, "shortest_Å": 2.22, "mean_Å": 2.36}, "W": {"count": 12, "shortest_Å": 2.68, "mean_Å": 3.02}}, "charge_e": 1.59, "volume_Å³": 5.3, "moment_μB": 0.0}, "jump_Å": 2.16, "neighbours_left_behind": 6, "other_atoms_that_moved_over_1_Å": [], "band": [[0.0, 0.0], [0.4, 0.07], [0.9, 0.26], [1.4, 0.37], [1.6, 0.35], [1.9, 0.19], [2.2, 0.13]], "moved_with_spin": false, "rise_in_the_cell's_pressure_from_start_to_top_GPa": -0.07, "estimated_change_at_a_relaxed_volume_eV": {"barrier": 0.0}}}, {"hop": 3, "cell": 2, "between_sites_of": "W", "barrier_eV": {"r²SCAN": 0.89, "PBEsol": 0.91, "RPBE": 0.92}, "end_over_start_eV": {"r²SCAN": -0.07, "RPBE": 0.16}, "substitution_energy_eV": {"r²SCAN": -0.16, "PBEsol": -0.03, "RPBE": -0.1}, "binding_to_the_vacancy_eV": {"r²SCAN": 0.01, "PBEsol": -0.06, "RPBE": 0.03}, "activation_over_the_host's_own_atom_eV": {"r²SCAN": -1.86, "PBEsol": -1.82, "RPBE": -1.77}, "barrier_of_the_host's_own_atom_eV": {"r²SCAN": 2.74, "PBEsol": 2.79, "RPBE": 2.66}, "vacancy's_formation_energy_with_no_guest_eV": {"PBEsol": 0.62, "RPBE": 0.01}, "log10_of_the_hop's_rate_per_s": {"100 °C": {"r²SCAN": 0.9, "PBEsol": 0.6, "RPBE": 0.5, "spread": 0.4}, "400 °C": {"r²SCAN": 6.5, "PBEsol": 6.3, "RPBE": 6.3, "spread": 0.2}}, "in_r²SCAN": {"with_no_vacancy": {"distance_from_the_site_Å": 0.1, "neighbours": {"N": {"count": 2, "shortest_Å": 2.13, "mean_Å": 2.27}, "W": {"count": 11, "shortest_Å": 2.83, "mean_Å": 2.97}}, "charge_e": 1.62, "volume_Å³": 5.1, "moment_μB": 0.0}, "at_the_start": {"neighbours": {"N": {"count": 2, "shortest_Å": 2.12, "mean_Å": 2.27}, "W": {"count": 10, "shortest_Å": 2.76, "mean_Å": 2.99}}, "charge_e": 1.61, "volume_Å³": 5.4, "moment_μB": 0.0}, "at_the_top": {"neighbours": {"N": {"count": 2, "shortest_Å": 2.1, "mean_Å": 2.16}, "W": {"count": 6, "shortest_Å": 2.7, "mean_Å": 2.94}}, "charge_e": 1.65, "volume_Å³": 5.7, "moment_μB": 0.0, "atoms_near": "N 0.57 1.19 -1.63; N -1.10 -1.81 0.69; N -0.45 -1.61 -2.05; W -1.26 1.49 1.86; N 1.14 -0.63 2.36; W 1.29 -0.52 -2.35; N -2.68 0.35 0.53; W -0.71 -1.16 2.42; W 0.41 -2.80 -0.77; W -0.14 2.87 -0.89; N -1.78 2.65 0.24; W 2.96 -0.84 1.62; N -2.51 0.87 -2.28"}, "moving_most_across_the_top": "the guest", "at_the_end": {"neighbours": {"N": {"count": 5, "shortest_Å": 2.1, "mean_Å": 2.17}, "W": {"count": 9, "shortest_Å": 2.95, "mean_Å": 3.11}}, "charge_e": 1.71, "volume_Å³": 5.0, "moment_μB": 0.0}, "jump_Å": 2.69, "neighbours_left_behind": 7, "other_atoms_that_moved_over_1_Å": [], "band": [[0.0, 0.0], [0.0, 0.04], [0.0, 0.0], [0.5, 0.25], [1.0, 0.65], [1.4, 0.88], [1.8, 0.73], [2.2], [2.6, -0.05], [2.7, -0.04], [2.7, 0.0]], "band's_warnings": ["neb_end_point"], "moved_with_spin": false, "rise_in_the_cell's_pressure_from_start_to_top_GPa": 0.21, "estimated_change_at_a_relaxed_volume_eV": {"barrier": 0.0}}}, {"hop": 4, "cell": 3, "between_sites_of": "W", "no_barrier": "The guest hardly rests at its start, as its path rises by under 0.05 eV, on the band or in the single points.", "no_binding": "The guest's places with and without the vacancy are 1.0 Å apart, so the difference between two sites might count as binding.", "substitution_energy_eV": {"r²SCAN": 0.56, "PBEsol": 0.71, "RPBE": 0.64}, "barrier_of_the_host's_own_atom_eV": {"r²SCAN": 0.93, "PBEsol": 0.78, "RPBE": 0.89}, "vacancy's_formation_energy_with_no_guest_eV": {"PBEsol": 1.9, "RPBE": 1.42}, "in_r²SCAN": {"with_no_vacancy": {"distance_from_the_site_Å": 0.1, "neighbours": {"W": {"count": 12, "shortest_Å": 2.68, "mean_Å": 2.95}}, "charge_e": 1.56, "volume_Å³": 5.2, "moment_μB": 0.0}, "at_the_start": {"neighbours": {"W": {"count": 8, "shortest_Å": 2.66, "mean_Å": 2.85}}, "charge_e": 1.53, "volume_Å³": 5.9, "moment_μB": 0.0, "atoms_near": "W -0.35 -2.64 -0.12; W -1.61 -1.07 1.94; W 1.92 2.00 0.05; W 0.60 1.32 -2.37; W -1.12 1.80 1.84; W -0.58 -1.16 -2.56; N 0.32 2.85 -1.04; W 2.12 -1.93 1.07; W 2.90 -0.17 -1.13; N -2.48 2.06 -0.74; W 0.17 -0.01 3.58"}}}], "run_times": ["r²SCAN relaxations and elastic bands in our DFT code, for a hop into a vacancy, 8 runs (107 atoms): 21 to 108 s each on one H200.", "searches for lower electronic states, and single points in r²SCAN, PBEsol and RPBE, in our DFT code, 15 runs (107 to 108 atoms): 30 to 92 s each on one H200.", "a search for paths on the learned potential PET-MAD-S 1.6, 4 runs (107 atoms): 460 to 638 s each on 4 vCPUs (AMD EPYC).", "r²SCAN relaxations in our DFT code, of a guest on the host's site, 4 runs (108 atoms): 139 to 243 s each on 8 vCPUs (AMD EPYC).", "r²SCAN relaxation of an element's crystal in our DFT code, 2 runs (1 to 2 atoms): 7 to 9 s each on 8 vCPUs (AMD EPYC).", "PBEsol relaxation of an element's crystal in our DFT code, 2 runs (1 to 2 atoms): 6 to 7 s each on 8 vCPUs (AMD EPYC).", "RPBE relaxation of an element's crystal in our DFT code, 2 runs (1 to 2 atoms): 7 to 8 s each on 8 vCPUs (AMD EPYC)."]}